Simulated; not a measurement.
{"formula": "KCl", "space_group": "Fm-3m", "property": "relaxed structure and ground state", "method": {"name": "AM05", "program": "VASP 6.6.1", "in_general": "The crystal is relaxed with density functional theory in VASP, a plane-wave PAW code, using AM05, a GGA functional, with spin. DFT starts from a learned potential's guess (PET-MAD or PET-OMat) where that lies near the starting structure, and from the starting structure too where the guess goes far. A few collinear magnetic orders are tried wherever a moment survives, and the relaxation keeps the starting symmetry unless such an order lowers it. All this is at 0 K, for perfectly ordered crystals, without zero-point energy, spin–orbit coupling, a Hubbard U or long-range dispersion forces. VASP gives the energies, forces and stresses, and our own optimiser moves the atoms and the cell, with the stress corrected for the finite cutoff."}, "values": {"volume_Å3_per_atom": 31.93, "density_g_per_cm3": 1.94, "band_gap_eV": 5.17, "least_direct_gap_eV": 5.17, "magnetic_order": "none"}, "structure": {"cell": {"a": 6.345}, "sites": [["K", "4a", 0, 0, 0], ["Cl", "4b", 0.5, 0.5, 0.5]], "relaxed_in": "AM05", "starting_structure": "a measured one from the Crystallography Open Database", "before_relaxation": {"space_group": "Fm-3m", "cell": {"a": 6.288}, "sites": [["K", "4a", 0, 0, 0], ["Cl", "4b", 0.5, 0.5, 0.5]]}}, "measured": ["Measured at 298 K: a = 6.288 Å (Walker et al., American Mineralogist 89, 204, 2004; COD 9003112). The relaxed volume is 2.7% larger."], "notes_on_the_results": {"notes": ["Relaxed KCl: space group Fm-3m, 2 atoms in the primitive cell, 31.93 Å³ per atom, 1.94 g/cm³", "Neighbours: K has 6 Cl at 3.17 Å [KCl₆ octahedron]. Cl has 6 K at 3.17 Å.", "Elemental Cl couldn't be calculated in AM05, so there is no formation energy.", "Magnetism: no moments survive from a start with parallel spins.", "Band gap (AM05): 5.17 eV, direct, at Γ."]}, "run_times": {"this_calculation": ["VASP, AM05 single point, 2 runs (2 atoms): 11 s (4×4×4 k-mesh, spin-polarised, light settings) and 15 s (7×7×7 k-mesh) on 16 vCPUs.", "The learned potential PET-OMat, finite-difference Hessian to precondition DFT's relaxation (2 atoms): 11 s on 4 vCPUs (AMD EPYC).", "VASP, AM05 relaxation (2 atoms, 4×4×4 k-mesh, 3 steps): 17 s on 16 vCPUs (AMD EPYC).", "VASP, AM05 single point with band energies (2 atoms, 5×5×5 k-mesh, bands at 49 k-points): 13 s on 16 vCPUs (AMD EPYC).", "Together these used 16 vCPU-minutes."]}}